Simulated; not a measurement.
{"formula": "NaPHSe3", "space_group": "C2/m", "property": "spin–orbit splittings at the band edges", "method": {"name": "r²SCAN with spin–orbit coupling", "program": "dft", "known_error": "In our tests on 11 semiconductors with no atom heavier than tellurium, r²SCAN's split-off energies were typically 5% under the measured ones (in Carrier and Wei, arXiv:cond-mat/0403409), while its gaps are usually too narrow, and its spin splittings have had only one test against measurement (Sakano et al., arXiv:1205.3005)."}, "notes": ["The bands, and so the gap, were made self-consistent with spin–orbit coupling, with no atom moved.", "The crystal has an inversion, which with time reversal keeps every level twofold, so no band's spins are split.", "Coordinates of k are in the reciprocal axes of the conventional cell.", "The remaining notes are on the crystal's structure and ground state.", "The gap in r²SCAN is typically 20 to 30% too narrow, by our tests."], "structure": {"cell": {"a": 11.757, "b": 7.591, "c": 6.928, "beta": 116.23}, "sites": [["Na", "4i", 0.207, 0, 0.6834], ["P", "4i", 0.4706, 0, 0.3211], ["H", "4g", 0, 0.2701, 0], ["Se", "4i", 0.269, 0, 0.1472], ["Se", "8j", 0.0709, 0.2631, 0.2836]], "relaxed_in": "r²SCAN", "starting_structure": "a calculated one from the Alexandria database"}, "values": {"r²SCAN_gap_without_the_coupling_eV": 1.58, "r²SCAN_gap_with_the_coupling_eV": 1.58, "valence_top_at": "near k = (0.1, 0, −0.31)", "conduction_bottom_at": "Γ", "valence_spin_splitting_meV": 0, "valence_spin_splitting_coefficient_α_eV_Å": 0, "conduction_spin_splitting_meV": 0, "conduction_spin_splitting_coefficient_α_eV_Å": 0}, "ground_state": {"method": "r²SCAN", "program": "dft", "energy_above_hull_meV_per_atom": 42, "magnetic_order": "none"}, "notes_on_the_results": {"notes": ["Without the coupling, neither edge is a threefold level that lies clear of the other bands, so no split-off energy is given."]}, "run_times": {"this_property": ["r²SCAN+SOC single point with band energies (12 atoms, 36 k-points, with a search for the band edges over many further k-points): 11 s on 16 vCPUs (Intel Xeon)."]}}